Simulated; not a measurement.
{"formula": "PbZrO3", "space_group": "Pbam", "property": "a dopant's or impurity's charge states, levels and formation energy", "of": {"defect": "Nb on Pb's site", "site": ["Pb", "4h", 0.1936, 0.1242, 0.5]}, "series": ["Guests on Pb's site in PbZrO3 (Pbam)", "Nb on Pb's site in different crystals"], "results": {"r²SCAN": {"method": {"name": "r²SCAN supercell at one k-point, searched from several starting structures in PBEsol, corrected for its size, and set against HSE06's band edges, with the energies of the states that are stable or nearly so from a larger supercell of 160 atoms", "program": "VASP 6.6.1 for the supercells and the alignment of the band edges, and our DFT code for the host's permittivities, gap in HSE06 and competing phases, with our own scripts for the search, the relaxations and the size correction", "known_error": "As it's run here, against 33 measured levels of 4d and 5d metals on a site (21 in Si or Ge), this method was 0.18 eV off on average, or 14% of the gap (35% at worst), and mostly too high, where guessing mid-gap is 26% off. Any that it didn't find in the gap (5) count as at its edge. That passed our mark. The tests of the method as it's run here weren't blind: the calculation, and our rules for which values count, were refined after results on those cases had been seen, though nothing was fitted to them. Formation energies were checked only for 8 interstitial 3d metals in Si, and were 0.43 eV (16%) from measured ones on average, and mostly too low.", "formation_energies": "They are VASP's, all raised by 0.01 eV, which is our DFT code's difference from it on single points at a charge of +3, each with its own elements. That is because VASP's PAW files here are lighter."}, "values": {"host_band_gap_in_HSE06_eV": 3.85, "stable_charges": [3, 1, -5], "further_charges_may_be_stable": true, "transition_levels": [{"charges": "+3/+1", "above_valence_band_eV": 2.85, "below_conduction_band_eV": 1.01}, {"charges": "+1/-5", "above_valence_band_eV": 3.53, "below_conduction_band_eV": 0.33}], "formation_energy_with_fermi_level_at_valence_band_top_eV": {"+3": -3.98, "+2": -1.11, "+1": 1.71, "0": 5.41, "-1": 8.78, "-2": 12.53, "-3": 15.95, "-4": 19.5, "-5": 22.87}, "formation_energy_with_fermi_level_in_mid_gap_eV": 1.8, "growth_for_these_energies": {"favours_the_defect": "most", "chemical_potentials_from_elements_at_0_K_eV": {"Nb": -4.46, "Pb": 0.0}, "in_equilibrium_with": ["the phases into which the crystal would decompose, in its place", "elemental Pb", "solid PbO from the Materials Project", "solid Pb₁₄Nb₁₀O₃₉ from the Materials Project"]}, "unpaired_electrons": {"+3": 0, "+1": 2, "-5": 0}, "capture_of_a_carrier": {"charge_before": 1, "captures": "hole", "zero_phonon_line_eV": 2.83, "relaxation_energy_eV": 0.99, "mean_phonon_energy_meV": 62, "huang_rhys_factor": 15.9, "classical_barrier_to_nonradiative_capture_eV": 0.86, "emission_peak_if_radiative_eV": 1.84, "emission_width_at_300_K_eV": 0.64}}, "bader_charges": {"method": "Bader's partition of r²SCAN's density in our DFT code, on VASP's structures and spins, in units of e. They are usually much smaller than formal charges.", "by_the_cell's_charge": {"+3": {"guest": 2.83, "atom_that_it_replaces": 1.38, "nearest_neighbours": [{"element": "O", "count": 6, "mean_charge": -1.31, "in_the_perfect_crystal": -1.35}]}, "+1": {"guest": 2.0, "atom_that_it_replaces": 1.38, "nearest_neighbours": [{"element": "O", "count": 6, "mean_charge": -1.35, "in_the_perfect_crystal": -1.35}]}, "−5": {"guest": 0.85, "atom_that_it_replaces": 1.38, "nearest_neighbours": [{"element": "Pb", "count": 1, "mean_charge": -0.33, "in_the_perfect_crystal": 1.38}, {"element": "O", "count": 4, "mean_charge": -1.37, "in_the_perfect_crystal": -1.35}]}}}, "second_code": {"method": "Our DFT code repeated the stable states in r²SCAN as single points on VASP's structures and spins, with its own PAW files and its own energies of the elements. It then searched each for a lower electronic state, with the spin free and the atoms held. The structures, the band edges, any change in a larger supercell and any hydrogen-like estimate are taken from the first calculation, so those aren't checked.", "levels_above_valence_band": {"(+3/+1)": {"VASP_eV": 2.85, "dft_eV": 2.85, "difference_as_percent_of_the_gap": 0.0}, "(+1/−5)": {"VASP_eV": 3.53, "dft_eV": 3.52, "difference_as_percent_of_the_gap": -0.3}}, "formation_energy_from_the_elements_in_mid_gap": {"VASP_eV": -2.67, "dft_eV": -2.66, "difference_as_percent": 0.3}, "search_by_charge": {"+3": "It found no state more than 0.05 eV lower.", "+1": "It found no state more than 0.05 eV lower.", "−5": "It found no state more than 0.05 eV lower."}}}, "HSE06": {"method": {"name": "HSE06 supercell at one k-point, with the atoms relaxed from where r²SCAN left them after a search in PBEsol, and corrected for its size, with r²SCAN's changes of energy in a larger supercell of 160 atoms", "program": "Our DFT code, after the semilocal runs in VASP 6.6.1, with our own scripts for the search, the relaxations and the size correction", "known_error": "As it's run here, against 33 measured levels of 4d and 5d metals on a site (21 in Si or Ge), this method was 0.12 eV off on average, or 10% of the gap (32% at worst), and mostly too high, where guessing mid-gap is 26% off. Any that it didn't find in the gap (6) count as at its edge. That passed our mark. The tests of the method as it's run here weren't blind: the calculation, and our rules for which values count, were refined after results on those cases had been seen, though nothing was fitted to them."}, "values": {"host_band_gap_eV": 3.93, "stable_charges": [3, 2, 1, -5], "further_charges_may_be_stable": true, "transition_levels": [{"charges": "+3/+2", "above_valence_band_eV": 2.67, "below_conduction_band_eV": 1.26}, {"charges": "+2/+1", "above_valence_band_eV": 2.79, "below_conduction_band_eV": 1.14}, {"charges": "+1/-5", "above_valence_band_eV": 3.54, "below_conduction_band_eV": 0.39}]}}, "DD-RSH-CAM": {"method": {"name": "DD-RSH-CAM supercell at one k-point, with the atoms relaxed from where r²SCAN left them after a search in PBEsol, and corrected for its size, with r²SCAN's changes of energy in a larger supercell of 160 atoms", "program": "Our DFT code, after the semilocal runs in VASP 6.6.1, with our own scripts for the search, the relaxations and the size correction", "known_error": "As it's run here, against 31 measured levels of 4d and 5d metals on a site (21 in Si or Ge), this method was 0.17 eV off on average, or 13% of the gap (32% at worst), and mostly too high, where guessing mid-gap is 25% off. Any that it didn't find in the gap (6) count as at its edge. That passed our mark. It gave no value for 2 more. The tests of the method as it's run here weren't blind: the calculation, and our rules for which values count, were refined after results on those cases had been seen, though nothing was fitted to them."}, "values": {"stable_charges": null, "transition_levels": null}}}, "agreement": "The functionals r²SCAN and HSE06 agree that this defect can turn positive (a donor level) or negative (an acceptor level), but not on its charges: in r²SCAN it is stable at a charge of +3, +1 and −5; in HSE06 at +3, +2, +1 and −5. A level counts here however deep it is, and needn't dope the crystal. Further charges may be stable in each. The defect has no settled list of charges in DD-RSH-CAM. The one level that can be compared is (+1/−5): r²SCAN and HSE06 put it 92% and 90% of the way up their gaps, and differ by 2% of the gap. Levels that aren't settled in DD-RSH-CAM are left out of this comparison, and may differ more. These results aren't independent: the hybrids start from r²SCAN's structures and spins, or from each other's, and try no other charge, and r²SCAN takes HSE06's band edges.", "formation_energy_from_the_elements_in_mid_gap": {"about": "The guest comes from its element at 0 K, and any atom that it replaces returns to its own, so no compound limits their chemical potentials. The Fermi level is in the middle of HSE06's gap, and each method has its own lowest charge there. The elements have r²SCAN's structures and magnetic orders in each method, but for weak moments and moves worth under 0.05 eV, and any change that r²SCAN found in a larger supercell is added in each. Unless it's noted otherwise, the r²SCAN and rev-vdW-DF2 values are VASP's, shifted by our DFT code's difference from it on single points in r²SCAN. The HSE06 value comes from the same code and supercells as its levels, with no dispersion forces. The rev-vdW-DF2 value comes from single points in VASP on r²SCAN's structures and spins, at each charge within 0.5 eV of the lowest in r²SCAN. HSE06's and rev-vdW-DF2's formation energies haven't been checked against measurements. HSE06's value rests on elemental Nb, and a hybrid is poorly suited to a metal with partly filled d bands.", "r²SCAN": {"program": "VASP, shifted towards our DFT code", "charge": 3, "energy_eV": -2.66}, "HSE06": {"program": "our DFT code", "charge": 3, "energy_eV": -2.66, "by_charge_with_fermi_level_at_valence_band_top_eV": {"+3": -8.55, "+2": -5.88, "+1": -3.1, "−5": 18.14}}, "rev-vdW-DF2": {"program": "VASP, shifted towards our DFT code", "charge": 3, "energy_eV": -2.3}, "agreement": {"on_the_sign": "they agree", "spread_eV": 0.36, "spread_as_percent_of_the_mean_size": 14}}, "explaining_quantities": {"about": "These are for the first supercell, and the charges that came out stable, except those whose energy is only an estimate. Each functional relaxes from the last one's structure, and stops once it's predicted to gain under 8 meV more (16 in r²SCAN, after its first step), so distances may be a few hundredths of an Å off its own minimum, or still the last one's. One k-point can split bonds that should be equal, by as much as 6% for a soft centre in a narrow gap, and so a splitting of that size doesn't show a real distortion. A guest's move off its site may be false too. Orbitals are Kohn–Sham ones at the supercell's one k-point, which misses the band edges, and count from that functional's own valence-band top with no correction for the cell's charge, so they aren't transition levels. The nearest atoms needn't all be bonded.", "host_band_edges_on_r²SCAN's_structure_with_the_mean_potentials_aligned": {"r²SCAN": {"valence_band_top_eV": 0.0, "conduction_band_bottom_eV": 3.27}, "HSE06": {"valence_band_top_eV": -0.44, "conduction_band_bottom_eV": 3.41}}, "host_static_permittivity_in_r²SCAN_principal_values": [45.6, 101.4, 156.6], "r²SCAN": {"moments_and_shares": "within VASP's atomic spheres", "nearest_atoms_of_the_replaced_atom_Å": {"O": [2.51, 2.51, 2.51, 2.65, 2.83, 2.83, 3.01, 3.01]}, "by_charge": {"+3": {"nearest_atoms_Å": {"O": [1.93, 1.97, 1.98, 2.08, 2.14, 2.16, 3.4], "Zr": [3.09]}, "guest_off_its_site_Å": 0.48, "largest_move_of_a_host_atom_Å": 0.97, "the_cell's_moment_μB": 0, "highest_filled_orbital": {"eV": -0.18, "percent_on_the_guest": 0}, "lowest_empty_orbital": {"eV": 3.18, "percent_on_the_guest": 65}}, "+1": {"nearest_atoms_Å": {"O": [2.12, 2.12, 2.24, 2.24, 2.29, 2.3], "Zr": [3.03, 3.03]}, "guest_off_its_site_Å": 0.69, "largest_move_of_a_host_atom_Å": 0.36, "the_cell's_moment_μB": 2, "moment_on_the_guest_μB": 1.39, "highest_filled_orbital": {"eV": 2.13, "percent_on_the_guest": 76}, "lowest_empty_orbital": {"eV": 3.71, "percent_on_the_guest": 24}}, "-5": {"nearest_atoms_Å": {"O": [2.19, 2.21, 2.26, 2.28], "Pb": [2.57], "Zr": [2.88, 2.9, 2.9]}, "guest_off_its_site_Å": 1.43, "largest_move_of_a_host_atom_Å": 0.68, "the_cell's_moment_μB": 0, "highest_filled_orbital": {"eV": 2.34, "percent_on_the_guest": 38}, "lowest_empty_orbital": {"eV": 3.65, "percent_on_the_guest": 12}}}}, "HSE06": {"moments_and_shares": "Hirshfeld's and Voronoi's, in our DFT code", "nearest_atoms_of_the_replaced_atom_Å": {"O": [2.46, 2.5, 2.5, 2.69, 2.81, 2.81, 3.04, 3.04]}, "by_charge": {"+3": {"nearest_atoms_Å": {"O": [1.92, 1.98, 1.99, 2.07, 2.14, 2.15, 3.39], "Zr": [3.08]}, "guest_off_its_site_Å": 0.47, "largest_move_of_a_host_atom_Å": 0.97, "the_cell's_moment_μB": 0, "highest_filled_orbital": {"eV": -0.25, "percent_on_the_guest": 0}, "lowest_empty_orbital": {"eV": 4.0, "percent_on_the_guest": 49}}, "+2": {"nearest_atoms_Å": {"O": [1.97, 2.01, 2.04, 2.04, 2.44, 2.45], "Zr": [3.04, 3.04]}, "guest_off_its_site_Å": 0.61, "largest_move_of_a_host_atom_Å": 0.59, "the_cell's_moment_μB": 1, "moment_on_the_guest_μB": 0.78, "highest_filled_orbital": {"eV": 1.64, "percent_on_the_guest": 65}, "lowest_empty_orbital": {"eV": 3.93, "percent_on_the_guest": 59}}, "+1": {"nearest_atoms_Å": {"O": [2.09, 2.15, 2.25, 2.26, 2.28, 2.27], "Zr": [3.02, 3.02]}, "guest_off_its_site_Å": 0.67, "largest_move_of_a_host_atom_Å": 0.36, "the_cell's_moment_μB": 2, "moment_on_the_guest_μB": 1.55, "highest_filled_orbital": {"eV": 1.98, "percent_on_the_guest": 66}, "lowest_empty_orbital": {"eV": 4.45, "percent_on_the_guest": 8}}, "-5": {"nearest_atoms_Å": {"O": [2.18, 2.2, 2.25, 2.27], "Pb": [2.58], "Zr": [2.87, 2.89, 2.89]}, "guest_off_its_site_Å": 1.41, "largest_move_of_a_host_atom_Å": 0.68, "the_cell's_moment_μB": 0, "highest_filled_orbital": {"eV": 2.57, "percent_on_the_guest": 31}, "lowest_empty_orbital": {"eV": 4.34, "percent_on_the_guest": 8}}}}}, "structure": {"host": {"relaxed_in": "r²SCAN", "relaxed_by": "our DFT code", "cell": {"a": 5.916, "b": 11.826, "c": 8.22}, "sites": [["Pb", "4g", 0.2027, 0.1301, 0], ["Pb", "4h", 0.1936, 0.1242, 0.5], ["Zr", "8i", 0.2397, 0.3762, 0.2504], ["O", "4e", 0, 0, 0.2963], ["O", "4f", 0, 0.5, 0.2687], ["O", "4g", 0.1987, 0.9032, 0], ["O", "4h", 0.2235, 0.8446, 0.5], ["O", "8i", 0.0328, 0.2382, 0.2205]], "starting_structure": "a measured one from the Crystallography Open Database"}, "defect_in_r²SCAN": {"supercell_vectors_Å": [[-5.916, 0.0, 8.22], [5.916, 0.0, 8.22], [0.0, 11.826, 0.0]], "the_16_nearest_atoms_from_the_guest_by_charge_Å": {"+3": [["O", -0.34, -0.92, 1.66], ["O", 0.55, 1.84, 0.46], ["O", 1.51, -0.9, -0.91], ["O", -0.99, -1.42, -1.14], ["O", -0.59, 1.12, -1.72], ["O", -2.09, 0.43, 0.35], ["Zr", -2.57, -0.02, -1.71], ["O", 0.41, -3.34, 0.45], ["Zr", 0.52, -2.98, -1.57], ["Zr", -2.39, 0.09, 2.45], ["Zr", 0.55, 2.94, -1.67], ["O", 2.32, 1.71, -1.9], ["O", -0.92, 1.53, 2.99], ["O", 2.34, -1.7, 2.45], ["Pb", 0.32, 0.07, -3.79], ["Zr", 3.46, 0.04, -1.6]], "+1": [["O", 1.03, 1.86, 0.0], ["O", -2.12, -0.1, 0.0], ["O", -0.41, -1.64, -1.47], ["O", -0.41, -1.64, 1.47], ["O", -0.42, 0.94, -2.05], ["O", -0.42, 0.94, 2.05], ["Zr", -2.15, -0.42, 2.1], ["Zr", -2.15, -0.42, -2.1], ["Zr", 0.87, 2.58, -2.03], ["Zr", 0.87, 2.58, 2.03], ["Pb", -2.39, 2.68, 0.0], ["O", 2.53, 1.17, 2.4], ["O", 2.54, 1.17, -2.4], ["Pb", -1.72, -3.34, 0.0], ["O", 2.53, -1.98, -2.03], ["O", 2.53, -1.98, 2.03]], "-5": [["O", 1.76, 1.31, -0.01], ["O", -1.68, -1.44, -0.01], ["O", 0.04, 0.04, -2.26], ["O", 0.13, -0.03, 2.27], ["Pb", -1.67, 1.95, 0.15], ["Zr", -1.76, -1.04, 2.03], ["Zr", 1.11, 1.85, -1.94], ["Zr", -1.78, -1.04, -2.05], ["Zr", 1.14, 1.82, 1.95], ["O", -0.48, -2.82, -1.99], ["O", -0.52, -2.87, 1.96], ["O", 2.85, 0.46, -2.39], ["O", 2.93, 0.53, 2.34], ["O", -3.2, 0.39, -2.44], ["O", -0.15, 3.46, -2.09], ["O", -3.18, 0.42, 2.47]]}}}, "notes": {"on all the methods": ["The perfect crystal gains by a distortion that a defect or a carrier set off in another calculation, so it is probably unstable at 0 K. These numbers count from the undistorted form, and a state whose cell has taken up that distortion comes out too low.", "Charges from +3 to −5 were calculated, in a supercell of 80 atoms whose images lie 10.1 Å apart. There, at one mean-value k-point, away from Γ, VASP relaxed 230 defect structures with PBEsol, and then, with r²SCAN, the best at each charge that the defect held. A relaxation stops, often at its first step in the second functional, once it is predicted to gain under 4 meV more in the first or 8 meV in the second (16 after its first step), and that gain is counted. One that runs out of steps may have up to 50 meV left. The size correction (after Kumagai and Oba) uses a static permittivity of 46 to 157 by axis. Of the structures in PBEsol, 108 began from random distortions on the reported site, at charges of +3, +2, +1, 0, −1, −2, −3, −4 and −5, and seven of these came to no usable end. Where PBEsol left other forms near the best there, the lowest few were relaxed in r²SCAN too. Last, 13 in PBEsol began from the best structure of a nearby charge. That stage found no clearly lower state that is counted. Each of two sites of Pb had its own search through the charges. The numbers here are for the site Pb2, on which the defect costs least in r²SCAN, to within 0.05 eV, at a charge of −3.", "An element's sites are numbered in the order in which the structure lists them.", "Every value leaves out spin–orbit coupling, which in r²SCAN narrows the host's gap by 0.29 eV (9%).", "The host was relaxed with its symmetry kept. On a coarser k-mesh that both codes took, VASP's gap with the supercell's PAW files differs from our DFT code's in HSE06 by +0.016 eV (+0.4%), and in DD-RSH-CAM by +0.048 eV (+1.1%). The conduction-band bottom is set by our DFT code's gap, so depths below it from VASP's cells would change by as much against VASP's own.", "DD-RSH-CAM's share of exact exchange comes from the electronic permittivity in r²SCAN, and wasn't made self-consistent. Fitted to the screening in the random-phase approximation on r²SCAN's bands, its inverse range is 1.36 Å⁻¹.", "The search can still miss a lower structure. In 91 settled defects of a random sample, twelve further random starting structures at each charge that they held lowered the least energy at some Fermi level by over 0.1 eV in 11, in r²SCAN's first supercell. The median of those falls was 0.4 eV (17% of the gap), and the largest 1.9 eV. Counting unstable charges too, 27 of 424 states fell by over 0.1 eV. This record's values include no such further random structures.", "To scale any error here, 0.1 eV is 2.6% of this crystal's gap in HSE06. The tests and other runs of ours that the methods' notes cite mostly used earlier builds of the programs."], "on r²SCAN": ["Aligned by the mean electrostatic potential, HSE06's valence-band top lies 0.45 eV below r²SCAN's, and its conduction-band bottom 0.14 eV above r²SCAN's, whose gap is 3.27 eV with the supercell's settings. Unless it is said below, a deep level stays put while those edges move, so its depth changes by that edge's shift.", "With r²SCAN, VASP also relaxed the states that are stable or nearly so in a larger supercell, of 160 atoms whose images lie 14.4 Å apart, and corrected them likewise. That changed their energies by +0.06 eV at +3, +0.01 eV at +2, 0.00 eV at +1, +0.04 eV at 0, +0.03 eV at −1, +0.11 eV at −2, +0.11 eV at −3, +0.04 eV at −4 and −0.07 eV at −5. The results include those changes, while the structures and the relaxation that follows a capture are the first cell's. Any other charge takes the change of the nearest one that was repeated. Counting from the valence-band top, the first cell alone gave (+3/+1) at 2.88 eV; (+1/−1) at 3.52 eV; (−1/−3) at 3.54 eV; (−3/−5) at 3.55 eV.", "The level (+3/+1) takes more than one electron at once, but there the charge +2 lies 0.02 eV higher, so near that a negative U isn't shown. The level (+1/−5) takes more than one electron at once (negative U), and there the charge 0 lies 0.17 eV higher, −1 lies 0.01 eV higher, −2 lies 0.24 eV higher, −3 lies 0.13 eV higher and −4 lies 0.15 eV higher.", "At a charge of +3, it has 6 O at 1.93 to 2.16 Å, where Pb had 8 O at 2.49 to 3.01 Å (of which 2 O are now 3.48 to 3.79 Å away), and lies 0.5 Å off the site, and 3 O atoms have moved 0.8 to 1.0 Å towards the defect's site. At a charge of +1, with two unpaired electrons and 89% of the atoms' spin on one Nb, it has 6 O at 2.12 to 2.30 Å, where Pb had 8 O at 2.49 to 3.01 Å (of which 2 O are now 3.80 Å away), and lies 0.7 Å off the site. At a charge of −5, it has 4 O at 2.19 to 2.28 Å and 1 Pb at 2.57 Å, where Pb had 8 O at 2.49 to 3.01 Å (of which 4 O are now 3.49 to 4.21 Å away), and lies 1.4 Å off the site.", "At a charge of −1 it or the atoms near it can rearrange, but the best such structure that was found misses being stable by 0.01 eV where it comes nearest: it has 6 O at 2.12 to 2.33 Å, where Pb had 8 O at 2.49 to 3.01 Å (of which 2 O are now 3.95 to 3.99 Å away), and lies 0.9 Å off the site, and one O atom has moved 0.7 Å off its site.", "These energies put the crystal 34 meV per atom above its competing phases of other formulas, so it is taken as level with them, which narrows the chemical potentials' range or fixes them.", "At a charge of +1 the defect can capture a hole from the valence-band top, which frees 2.83 eV. The atoms then move, by 4.2 amu^½ Å in mass-weighted distance, and give 0.99 eV to phonons, so the emission peaks at 1.84 eV. Of that relaxation, 0.31 eV is the correction for the cell's size, mostly for the ions' polarisation beyond it. The motion and its forces are only those within the cell. By the forces that set off that motion, the phonons' mean energy is 62 meV, and so the Huang–Rhys factor is 16. That makes the band 0.58 eV wide at half its height in the cold, and 0.64 eV at 300 K. The two states' parabolas cross 0.86 eV up, which is the classical barrier to capture without light. Any error in HSE06's gap passes into these energies. This capture is at the level (+2/+1), 2.83 eV above the valence-band top and 1.03 eV below the conduction-band bottom. That isn't among the levels above, since the state at a charge of +2 misses being stable by 0.02 eV where it comes nearest. In that state, with one unpaired electron and 87% of the atoms' spin on one Nb, it has 6 O at 1.97 to 2.48 Å, where Pb had 8 O at 2.49 to 3.01 Å (of which 2 O are now 3.72 Å away), and lies 0.6 Å off the site. Stiff modes rule the phonons' mean energy, so the Huang–Rhys factor is a lower bound. This isn't the light of a transition within Nb's own d or f shells, which wasn't calculated. The hole is taken from its band's edge, though by this method it first traps itself in this crystal, by perhaps 0.29 eV, which would lower the zero-phonon line by as much. In our tests of an earlier version of this method in GaN, emission peaks were 0.15 to 0.9 eV too low, or 4 to 26% of its gap.", "At a charge of −5 at least one starting structure didn't settle, or moved atoms too far out for this cell, and is left out. Where Nb has a partly filled d or f shell, its levels are less sure, since r²SCAN misplaces such a shell. At a charge of −5 the correction for the cell's size is 0.6 eV. It takes the charge as a point, and hasn't been tested here at so high a charge, so what rests on that state is less sure than usual.", "The levels on the other site are only for information, and are from r²SCAN's energies in the first supercell, counted from HSE06's valence-band top. On Pb1 it costs 0.29 eV more in mid-gap, and has (+3/+2) at 2.59 eV; (+2/+1) at 3.08 eV; (+1/−1) at 3.47 eV; (−1/−3) at 3.47 eV; (−3/−4) at 3.85 eV.", "O₂ is taken as no richer than at 1000 K and 1 bar, and all else is at 0 K. With the Fermi level less than 1.33 eV above the valence-band top its energy is below zero, so it would form until it had pushed the Fermi level back.", "In such a compound of Pb, HSE06's gap may be too wide as well as too narrow, and the levels' depths err with it. The edges' error also passes into the formation energies of charged states, and of those with a shallow or localised carrier.", "The chemical potentials rest on energies at 0 K in r²SCAN, by our DFT code, of the elements, the host and any competing phases, each relaxed within its symmetry and searched for lower magnetic states in small cells. Those phases were picked from lists of known and predicted crystals by earlier calculations and learned potentials' estimates, so one may have been missed. Unmeasured cells that seem to be only the host with a little of the guest weren't counted.", "The potentials depend on a compound of which our lists have no measured structure. If it isn't really so stable, the defect would usually cost less.", "Only the nearest neighbours are listed, so longer bonds may be left out."], "on HSE06": ["Our DFT code then relaxed the perfect cell and ten of the defect's structures in HSE06, on the same lattice. The perfect cell's atoms moved by up to 0.05 Å, which gained 0.08 eV, and the defect's structures were given the same moves beforehand. The valence-band top and the gap of 3.92 eV are HSE06's by our DFT code for the crystal's own cell, whose atoms were relaxed likewise, but on a k-mesh and with its symmetry kept. That widened the gap by 0.07 eV.", "At each structure's end our DFT code searched for a lower electronic state, with the net spin free. The atoms were held in that search, so it can miss a state that is lower only once they have moved. For the states that count it found none more than 0.03 eV lower.", "With r²SCAN, VASP also relaxed the states that are stable or nearly so in a larger supercell, of 160 atoms whose images lie 14.4 Å apart, and corrected them likewise. That changed their energies by +0.06 eV at +3, +0.01 eV at +2, 0.00 eV at +1, +0.04 eV at 0, +0.03 eV at −1, +0.11 eV at −2, +0.11 eV at −3, +0.04 eV at −4 and −0.07 eV at −5. HSE06 wasn't run in that cell, and its energies at those charges are given the same changes. Any other charge takes the change of the nearest one that was repeated.", "As the Fermi level rises through the gap, the defect's charge goes from +3 to +2, then +1, then −5. (+3/+2) lies 2.67 eV above the valence-band top and 1.26 eV below the conduction-band bottom. (+2/+1) lies 2.79 eV above the valence-band top and 1.14 eV below the conduction-band bottom. (+1/−5) lies 3.54 eV above the valence-band top and 0.39 eV below the conduction-band bottom. It takes more than one electron at once (negative U), and there the charge 0 lies 0.25 eV higher, −1 lies 0.14 eV higher, −2 lies 0.20 eV higher, −3 lies 0.07 eV higher and −4 lies 0.11 eV higher.", "Counting from the valence-band top, the study from r²SCAN's energies, in HSE06's gap of 3.85 eV on r²SCAN's structure, has (+3/+1) at 2.85 eV; (+1/−5) at 3.53 eV.", "At a charge of +3, it has 6 O at 1.92 to 2.15 Å, where Pb had 6 O at 2.45 to 2.80 Å (of which 1 O is now 3.48 Å away), and lies 0.5 Å off the site, and 3 O atoms have moved 0.8 to 1.0 Å towards the defect's site. At a charge of +2, with one unpaired electron and 78% of the atoms' spin on one Nb, it has 6 O at 1.97 to 2.45 Å, where Pb had 6 O at 2.45 to 2.80 Å, and lies 0.6 Å off the site. At a charge of +1, with two unpaired electrons and 78% of the atoms' spin on one Nb, it has 6 O at 2.09 to 2.28 Å, where Pb had 6 O at 2.45 to 2.80 Å, and lies 0.7 Å off the site. At a charge of −5, it has 4 O at 2.18 to 2.27 Å and 1 Pb at 2.58 Å, where Pb had 6 O at 2.45 to 2.80 Å (of which 2 O are now 3.52 Å away), and lies 1.4 Å off the site.", "At a charge of −1 it can rearrange, but the best such structure that was found misses being stable by 0.14 eV where it comes nearest: it has 6 O at 2.12 to 2.37 Å, where Pb had 6 O at 2.45 to 2.80 Å, and lies 0.9 Å off the site.", "The defect's own relaxation in HSE06 gained 0.06 eV at +3, 0.05 eV at +2, 0.04 eV at +1, 0.03 eV at 0, 0.06 eV at −1, 0.05 eV at −2, 0.07 eV at −3, 0.08 eV at −4 and 0.08 eV at −5.", "At a charge of +2 the defect can capture a hole from the valence-band top, which frees 2.67 eV. Its luminescence isn't settled, since in one parabola the forces would account for under half of the relaxation within the cell (as where a bond forms or breaks, or more rarely where one k-point sets the two states' unlike orientations apart in energy). The atoms then move, by 11.5 amu^½ Å in mass-weighted distance. Any error in HSE06's gap passes into these energies.", "At a charge of −5 at least one starting structure didn't settle, or moved atoms too far out for this cell, and is left out. Where Nb has a partly filled d or f shell, its levels are less sure, since its starting structures and spins come from semilocal functionals, and a hybrid too can misplace such a shell. At a charge of −5 the correction for the cell's size is 0.3 eV. It takes the charge as a point, and hasn't been tested here at so high a charge, so what rests on that state is less sure than usual.", "The levels on the other site are only for information, and are from r²SCAN's energies in the first supercell, counted from HSE06's valence-band top. On Pb1 it costs 0.29 eV more in mid-gap, and has (+3/+2) at 2.59 eV; (+2/+1) at 3.08 eV; (+1/−1) at 3.47 eV; (−1/−3) at 3.47 eV; (−3/−4) at 3.85 eV.", "The charge +2 is stable by only 0.06 eV, which is within this method's error, so it may not be stable at all. In such a compound of Pb, HSE06's gap may be too wide as well as too narrow, and the levels' depths err with it.", "Only the nearest neighbours are listed, so longer bonds may be left out."], "on DD-RSH-CAM": ["Our DFT code then relaxed the perfect cell and ten of the defect's structures in DD-RSH-CAM, on the same lattice. The perfect cell's atoms moved by up to 0.17 Å, which gained 0.35 eV, and the defect's structures were given the same moves beforehand. The valence-band top and the gap of 4.42 eV are DD-RSH-CAM's by our DFT code for the crystal's own cell, whose atoms were relaxed likewise, but on a k-mesh and with its symmetry kept. That widened the gap by 0.08 eV. DD-RSH-CAM's share of exact exchange falls from 100% at short range to 18% at long range, which is the inverse of the crystal's electronic permittivity, and is half way between at 0.4 Å. Where a band edge is made of d levels whose shell isn't full, DD-RSH-CAM's gap can be far too wide: by 1 to 3 eV in the monoxides from MnO to NiO (Liu et al., 2020, J. Phys.: Condens. Matter 32, 015502). In our tests it is 0.7 eV too wide in TiO₂, whose shell is empty, and in LiCoO₂, whose cobalt has no moment, it is 6.5 eV where HSE06 gives 4.2.", "At each structure's end our DFT code searched for a lower electronic state, with the net spin free. The atoms were held in that search, so it can miss a state that is lower only once they have moved. For the states that count it found none more than 0.03 eV lower.", "With r²SCAN, VASP also relaxed the states that are stable or nearly so in a larger supercell, of 160 atoms whose images lie 14.4 Å apart, and corrected them likewise. That changed their energies by +0.06 eV at +3, +0.01 eV at +2, 0.00 eV at +1, +0.04 eV at 0, +0.03 eV at −1, +0.11 eV at −2, +0.11 eV at −3, +0.04 eV at −4 and −0.07 eV at −5. DD-RSH-CAM wasn't run in that cell, and its energies at those charges are given the same changes. Any other charge takes the change of the nearest one that was repeated.", "Its levels in DD-RSH-CAM aren't settled, since not every run finished soundly.", "Counting from the valence-band top, the study from r²SCAN's energies, in HSE06's gap of 3.9 eV, has (+3/+1) at 2.85 eV; (+1/−5) at 3.53 eV. That puts (+3/+1) 1.01 eV and (+1/−5) 0.33 eV below HSE06's conduction-band bottom.", "These further numbers aren't settled. States at a charge of −2, −3, −4 and −5 aren't counted, since in the hybrid even the atoms far from the defect moved a long way. A state at a charge of −2 isn't counted, since another spin lies well below it, for which there is no sound result. If they are counted, then by DD-RSH-CAM's own states, at +3, +2, +1, 0, −1, −2, −3, −4 and −5, (+3/+2) lies 1.58 eV below the conduction-band bottom, (+2/+1) lies 1.44 eV below the conduction-band bottom, (+1/−2) lies 0.67 eV below the conduction-band bottom, (−2/−3) lies 0.62 eV below the conduction-band bottom, (−3/−5) lies 0.53 eV below the conduction-band bottom, the uncounted state at a charge of −2 misses being stable by 0.60 eV and the uncounted state at a charge of −4 misses being stable by 0.05 eV."]}, "run_times": ["HSE06 single point, with a search for lower states, in our DFT code (80 atoms): 17 s on one H100.", "HSE06 relaxation, with a search for lower states, in our DFT code (80 atoms): 17 s on one H200.", "HSE06 band edges of the host in our DFT code (40 atoms): 43 s on 16 vCPUs (AMD EPYC).", "HSE06 relaxation of the host's own cell in our DFT code (40 atoms): 519 s on 8 vCPUs (Intel Xeon).", "HSE06 band edges of the host in our DFT code (40 atoms): 272 s on 8 vCPUs (Intel Xeon).", "HSE06 relaxation, with a search for lower states, in our DFT code, 11 runs (80 atoms): 580 to 3,620 s each on 8 vCPUs (AMD EPYC, Intel Xeon).", "DD-RSH-CAM single point, with a search for lower states, in our DFT code (80 atoms): 790 s on 8 vCPUs (AMD EPYC).", "DD-RSH-CAM relaxation, with a search for lower states, in our DFT code, 11 runs (80 atoms): 965 to 15,257 s each on 8 vCPUs (AMD EPYC, Intel Xeon).", "DD-RSH-CAM band edges of the host in our DFT code (40 atoms): 105 s on 16 vCPUs (AMD EPYC).", "DD-RSH-CAM relaxation of the host's own cell in our DFT code (40 atoms): 431 s on 8 vCPUs (AMD EPYC).", "DD-RSH-CAM band edges of the host in our DFT code (40 atoms): 444 s on 8 vCPUs (Intel Xeon).", "HSE06 single point, with a search for lower states, in our DFT code (80 atoms): 331 s on 8 vCPUs (Intel Xeon).", "HSE06 single point of a reference in our DFT code, 2 runs (1 atoms): 18 to 20 s each on 8 vCPUs (AMD EPYC).", "r²SCAN single point, with a search for lower states, in our DFT code, 4 runs (80 atoms): 80 to 425 s each on 8 vCPUs (AMD EPYC, Intel Xeon).", "r²SCAN single point of a reference in our DFT code, 2 runs (1 atoms): 4 to 5 s each on 8 vCPUs (AMD EPYC)."]}